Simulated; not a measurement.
{"formula": "K2(SH)(SeH)", "space_group": "Pm", "property": "relaxed structure and formation energy", "method": {"name": "r²SCAN", "program": "dft", "known_error": "On compounds other than oxides and halides in our tests, it missed measured formation enthalpies by 0.06 eV per atom and volumes by 1.6% on average. Its competing phases and elements may have used any of our builds. Put on one zero, their energies agreed within 0.13 meV per atom in nine of ten, but about one magnetic run in fifty ended in another state."}, "notes": ["A learned potential took the relaxation's first steps, and DFT finished it. No distortion of lower symmetry was looked for, except any that an order of spins or orbitals brings, so the crystal may be unstable against one.", "The hull is built from a list of measured and predicted phases of these elements, in the same method. Most of those were relaxed by a learned potential and then loosely by DFT, which in a few left the potential's cell as it was.", "The formation energy leaves out zero-point energy, which matters with so much hydrogen.", "A label such as K1 counts that element's sites, in the structure's order.", "Our list of phases has no other structure of this formula, so none was compared.", "The gap in r²SCAN is typically 20 to 30% too narrow, by our tests."], "values": {"formation_energy_eV_per_atom": -0.865, "energy_above_hull_meV_per_atom": 3, "cohesive_energy_eV_per_atom": 2.84, "band_gap_eV": 3.54, "gap_is_direct": true, "least_direct_gap_eV": 3.54, "density_g_per_cm3": 2.16, "volume_Å3_per_atom": 24.51, "magnetic_order": "none", "dimensions_of_bonding": 3, "is_polar": true, "nearest_neighbours_Å": {"H–S": 1.35, "H–Se": 1.47, "K–S": 3.29}, "neighbours": {"K1": "4 S (2 at 3.31 and 2 at 3.40 Å) and 2 Se at 3.33 and 3.38 Å [KS₄Se₂ octahedron, angles 81 to 99°]", "K2": "2 S at 3.29 and 3.42 Å and 4 Se (2 at 3.33 and 2 at 3.38 Å) [KS₂Se₄ octahedron, angles 81 to 99°]", "H1": "1 Se at 1.47 Å, facing 1 Se at 3.43 Å (Se–H···Se 124°, beyond van der Waals contact)", "H2": "1 S at 1.35 Å, facing 2 Se at 3.50 Å (S–H···Se 124°, beyond van der Waals contact)", "Se": "1 H at 1.47 Å and 6 K (3 at 3.33 and 3 at 3.38 Å)", "S": "1 H at 1.35 Å and 6 K at 3.29 to 3.42 Å"}, "lowest_mixture_of_other_formulas": [{"formula": "KSH", "space_group": "P2_1/m", "share_of_atoms": 0.5, "formation_energy_eV_per_atom": -0.911, "structure_is_from": "the Materials Project"}, {"formula": "KSeH", "space_group": "P2_1/m", "share_of_atoms": 0.5, "formation_energy_eV_per_atom": -0.826, "structure_is_by_analogy": true}], "energy_above_that_mixture_meV_per_atom": 3}, "structure": {"cell": {"a": 4.42, "b": 5.048, "c": 6.714, "beta": 101.01}, "sites": [["K", "1a", 0, 0, 0], ["K", "1b", 0.4809, 0.5, 0.5192], ["H", "1a", 0.6884, 0, 0.3579], ["H", "1b", 0.7553, 0.5, 0.1435], ["Se", "1a", 0.9839, 0, 0.5018], ["S", "1b", 0.4864, 0.5, 0.0099]], "relaxed_in": "r²SCAN", "before_relaxation": {"source": "a calculated one from the Open Quantum Materials Database", "space_group": "Pm", "cell": {"a": 4.424, "b": 5.035, "c": 6.711, "beta": 101.27}, "sites": [["K", "1a", 0, 0, 0], ["K", "1b", 0.4677, 0.5, 0.5208], ["H", "1a", 0.6848, 0, 0.3556], ["H", "1b", 0.7583, 0.5, 0.1519], ["Se", "1a", 0.9805, 0, 0.5059], ["S", "1b", 0.4893, 0.5, 0.0141]]}}, "notes_on_the_results": {"notes": ["The formation energy is relative to bcc K, H₂ molecules, trigonal Se and orthorhombic S₈.", "No moments survive from a start with parallel spins.", "The band gap is direct, at Γ."]}, "run_times": {"relaxation_and_ground_state": ["The learned potential PET-MAD, first guess at the structure, which DFT may not use (6 atoms): 10 s on 4 vCPUs (Intel Xeon).", "r²SCAN single point, 2 runs (6 atoms): 7 s (60 k-points, spin-polarised) and 11 s (270 k-points) on 4 vCPUs (AMD EPYC).", "r²SCAN relaxation (6 atoms, 60 k-points, 7 steps): 10 s on 4 vCPUs (AMD EPYC).", "r²SCAN single point with band energies, 2 runs (6 atoms, 60 k-points): 5 s (bands at 5 k-points) and 11 s (bands at 128 k-points) on 4 vCPUs (AMD EPYC).", "Together these used 3.6 vCPU-minutes."]}}